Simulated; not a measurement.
{"formula": "C16H14O5", "space_group": "P2_1", "property": "electric field gradients and quadrupole couplings", "method": {"name": "r²SCAN+rVV10", "program": "dft", "known_error": "In our tests on 74 crystals, 83 quadrupole couplings of various elements lay typically 10% from the measured ones, and within 25% four times in five, though small ones can be far off."}, "notes": ["The gradients are for atoms at rest. Vzz is the tensor's principal value of largest size. A coupling is the size of eQVzz/h, for the isotope's tabulated quadrupole moment Q (Stone, IAEA, INDC(NDS)-0833, 2021). A site's number counts its element's sites in the structure's order.", "Our tests had no ²H. Where water or a CH₃, NH₃ or NH₄ group turns, a measured coupling is an average, and can be far smaller.", "The remaining notes are on the crystal's structure and ground state.", "In a crystal of molecules, the gap in r²SCAN+rVV10 was typically 35 to 45% narrower than by G₀W₀ in our tests."], "caution": "Some of these results are doubtful; see the notes after them.", "structure": {"cell": {"a": 10.131, "b": 6.375, "c": 11.503, "beta": 113.6}, "sites": [["C", "2a", 0.0198, 0.0679, 0.1433], ["C", "2a", 0.0452, 0.7608, 0.9006], ["C", "2a", 0.0508, 0.4166, 0.8156], ["C", "2a", 0.1717, 1, 0.5302], ["C", "2a", 0.1815, 0.8023, 0.9047], ["C", "2a", 0.187, 0.4584, 0.8189], ["C", "2a", 0.2531, 0.6504, 0.8648], ["C", "2a", 0.2701, 0.6006, 0.4198], ["C", "2a", 0.2642, 0.4929, 0.3128], ["C", "2a", 0.3237, 0.922, 0.5555], ["C", "2a", 0.3237, 0.8045, 0.4422], ["C", "2a", 0.3092, 0.5899, 0.2266], ["C", "2a", 0.385, 0.8632, 0.772], ["C", "2a", 0.3641, 0.7929, 0.2498], ["C", "2a", 0.3725, 0.9001, 0.3578], ["C", "2a", 0.4027, 0.6972, 0.8708], ["H", "2a", -0.0105, 0.8789, 0.9315], ["H", "2a", -0.0001, 0.2661, 0.7814], ["H", "2a", 0.0463, 0.2293, 0.45], ["H", "2a", 0.1257, 1.0347, 0.1457], ["H", "2a", 0.2335, 0.526, 0.486], ["H", "2a", 0.2328, 0.9526, 0.9389], ["H", "2a", 0.2221, 0.3347, 0.2967], ["H", "2a", 0.2429, 0.3409, 0.7877], ["H", "2a", 0.3023, 0.5084, 0.1414], ["H", "2a", 0.3968, 0.0562, 0.5788], ["H", "2a", 0.4009, 0.8662, 0.1832], ["H", "2a", 0.4169, 0.0575, 0.3766], ["H", "2a", 0.4461, 0.555, 0.8464], ["H", "2a", 0.4722, 0.1686, 0.9496], ["O", "2a", 0.0891, 0.9074, 0.5648], ["O", "2a", 0.1434, 0.1761, 0.4655], ["O", "2a", 0.3664, 0.7783, 0.6604], ["O", "2a", 0.3825, 0.0505, 0.7892], ["O", "2a", 0.4966, 0.7815, 0.9879]], "relaxed_in": "r²SCAN+rVV10", "starting_structure": "a measured one from the Crystallography Open Database"}, "values": {"sites": {"C1": {"Vzz_1e21_V_per_m2": 3.01, "asymmetry": 0.14}, "C2": {"Vzz_1e21_V_per_m2": 3.03, "asymmetry": 0.08}, "C3": {"Vzz_1e21_V_per_m2": 3.02, "asymmetry": 0.11}, "C4": {"Vzz_1e21_V_per_m2": 3.8, "asymmetry": 0.76}, "C5": {"Vzz_1e21_V_per_m2": 2.89, "asymmetry": 0.14}, "C6": {"Vzz_1e21_V_per_m2": 3.05, "asymmetry": 0.11}, "C7": {"Vzz_1e21_V_per_m2": 2.38, "asymmetry": 0.69}, "C8": {"Vzz_1e21_V_per_m2": 3.11, "asymmetry": 0.1}, "C9": {"Vzz_1e21_V_per_m2": 3.21, "asymmetry": 0.02}, "C10": {"Vzz_1e21_V_per_m2": 4.23, "asymmetry": 0.29}, "C11": {"Vzz_1e21_V_per_m2": 2.13, "asymmetry": 0.98}, "C12": {"Vzz_1e21_V_per_m2": 3.11, "asymmetry": 0.13}, "C13": {"Vzz_1e21_V_per_m2": -3.89, "asymmetry": 0.96}, "C14": {"Vzz_1e21_V_per_m2": 3.0, "asymmetry": 0.1}, "C15": {"Vzz_1e21_V_per_m2": 2.85, "asymmetry": 0.16}, "C16": {"Vzz_1e21_V_per_m2": 2.86, "asymmetry": 0.4}, "H1": {"Vzz_1e21_V_per_m2": 2.87, "asymmetry": 0.06, "isotope": "2H", "quadrupole_coupling_size_MHz": 0.198, "highest_NQR_line_MHz": 0.152}, "H2": {"Vzz_1e21_V_per_m2": 2.85, "asymmetry": 0.06, "isotope": "2H", "quadrupole_coupling_size_MHz": 0.197, "highest_NQR_line_MHz": 0.151}, "H3": {"Vzz_1e21_V_per_m2": 3.22, "asymmetry": 0.1, "isotope": "2H", "quadrupole_coupling_size_MHz": 0.222, "highest_NQR_line_MHz": 0.172}, "H4": {"Vzz_1e21_V_per_m2": 2.89, "asymmetry": 0.05, "isotope": "2H", "quadrupole_coupling_size_MHz": 0.2, "highest_NQR_line_MHz": 0.152}, "H5": {"Vzz_1e21_V_per_m2": 2.87, "asymmetry": 0.06, "isotope": "2H", "quadrupole_coupling_size_MHz": 0.198, "highest_NQR_line_MHz": 0.152}, "H6": {"Vzz_1e21_V_per_m2": 2.86, "asymmetry": 0.06, "isotope": "2H", "quadrupole_coupling_size_MHz": 0.197, "highest_NQR_line_MHz": 0.151}, "H7": {"Vzz_1e21_V_per_m2": 2.88, "asymmetry": 0.05, "isotope": "2H", "quadrupole_coupling_size_MHz": 0.199, "highest_NQR_line_MHz": 0.152}, "H8": {"Vzz_1e21_V_per_m2": 2.82, "asymmetry": 0.07, "isotope": "2H", "quadrupole_coupling_size_MHz": 0.195, "highest_NQR_line_MHz": 0.149}, "H9": {"Vzz_1e21_V_per_m2": 2.83, "asymmetry": 0.05, "isotope": "2H", "quadrupole_coupling_size_MHz": 0.196, "highest_NQR_line_MHz": 0.15}, "H10": {"Vzz_1e21_V_per_m2": 2.6, "asymmetry": 0.07, "isotope": "2H", "quadrupole_coupling_size_MHz": 0.18, "highest_NQR_line_MHz": 0.138}, "H11": {"Vzz_1e21_V_per_m2": 2.9, "asymmetry": 0.06, "isotope": "2H", "quadrupole_coupling_size_MHz": 0.201, "highest_NQR_line_MHz": 0.153}, "H12": {"Vzz_1e21_V_per_m2": 2.85, "asymmetry": 0.07, "isotope": "2H", "quadrupole_coupling_size_MHz": 0.197, "highest_NQR_line_MHz": 0.151}, "H13": {"Vzz_1e21_V_per_m2": 2.67, "asymmetry": 0.05, "isotope": "2H", "quadrupole_coupling_size_MHz": 0.184, "highest_NQR_line_MHz": 0.14}, "H14": {"Vzz_1e21_V_per_m2": 3.6, "asymmetry": 0.14, "isotope": "2H", "quadrupole_coupling_size_MHz": 0.249, "highest_NQR_line_MHz": 0.196}, "O1": {"Vzz_1e21_V_per_m2": -14.5, "asymmetry": 0.19, "Vzz_axis": "at 90° to its shortest bond (to C)", "isotope": "17O", "quadrupole_coupling_size_MHz": 8.98, "highest_NQR_line_MHz": 2.68}, "O2": {"Vzz_1e21_V_per_m2": 13.2, "asymmetry": 0.27, "Vzz_axis": "at 40° to the line to its nearest atom, an H", "isotope": "17O", "quadrupole_coupling_size_MHz": 8.19, "highest_NQR_line_MHz": 2.42}, "O3": {"Vzz_1e21_V_per_m2": 15.7, "asymmetry": 0.41, "Vzz_axis": "at 35° to its shortest bond (to C)", "isotope": "17O", "quadrupole_coupling_size_MHz": 9.7, "highest_NQR_line_MHz": 2.82}, "O4": {"Vzz_1e21_V_per_m2": -13.7, "asymmetry": 0.09, "Vzz_axis": "at 88° to its shortest bond (to C)", "isotope": "17O", "quadrupole_coupling_size_MHz": 8.48, "highest_NQR_line_MHz": 2.54}, "O5": {"Vzz_1e21_V_per_m2": -17.0, "asymmetry": 0.96, "Vzz_axis": "at 90° to the line to its nearest atom, an H", "isotope": "17O", "quadrupole_coupling_size_MHz": 10.5, "highest_NQR_line_MHz": 2.8}}}, "ground_state": {"method": "r²SCAN+rVV10", "program": "dft", "energy_above_hull_meV_per_atom": 206, "magnetic_order": "none"}, "notes_on_the_results": {"notes": ["By Löwdin's projections, O1's p orbital along the axis of Vzz holds 1.82 electrons, and the two across it 1.48 each on average; O3's p orbital along the axis of Vzz holds 1.27 electrons, and the two across it 1.70 each on average; O5's p orbital along the axis of Vzz holds 1.92 electrons, and the two across it 1.49 each on average. These counts move charge from anions to cations, so they compare only between sites with like neighbours, and to about 0.03 electron. In our tests such counts followed large changes of a gradient, but not always those of about 10%.", "Where the asymmetry is near 1, Vzz's sign and axis say little.", "The remaining notes are on the crystal's structure and ground state.", "The crystal's relaxation moved far from the starting structure.", "Its volume ends 6% smaller than in the measured structure from which it began. The calculation leaves out thermal and zero-point expansion."]}, "run_times": {"this_property": ["r²SCAN+rVV10 single point with electric field gradients (70 atoms, 60 k-points): 55 s on 16 vCPUs (Intel Xeon).", "r²SCAN+rVV10 single point (70 atoms, 60 k-points): 69 s on 16 vCPUs (Intel Xeon).", "Together these used 33 vCPU-minutes."]}}